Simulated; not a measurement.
{"formula": "La6RhIr2Pt", "space_group": "R3", "property": "plasma frequency and Fermi velocity", "method": {"name": "r²SCAN", "program": "The DFT code and BoltzTraP2 26.3.1", "known_error": "In our tests on 28 metals, its plasma frequencies missed the measured ones by 13% in the median and were mostly too high, most of all in the magnets Fe and FeSn, at 1.7 and 2.6 times the measured."}, "notes": ["BoltzTraP2 interpolated the bands from 2613 irreducible k-points. The sums over the Fermi surface are at 300 K, without spin–orbit coupling. The plasma frequency is Drude's, unscreened. All electrons are taken to have one mean free path λ, which isn't calculated. Correlations that make electrons heavier are left out."], "structure": {"cell": {"a": 7.248, "c": 20.035}, "sites": [["La", "9b", -0.0017, 0.3293, 0], ["La", "9b", 0.0024, 0.658, 0.8353], ["Rh", "3a", 0, 0, 0.2515], ["Ir", "3a", 0, 0, 0.0837], ["Ir", "3a", 0, 0, 0.5844], ["Pt", "3a", 0, 0, 0.7526]], "relaxed_in": "r²SCAN", "starting_structure": "a calculated one from the Alexandria database"}, "values": {"plasma_frequency_eV": 2.4, "rms_fermi_velocity_1e5_m_per_s": 3.13, "resistivity_times_mean_free_path_1e-16_ohm_m2": 28.7, "lowest_plasma_frequency_eV": 2.38, "highest_plasma_frequency_eV": 2.44, "resistivity_times_mean_free_path_along_best_axis_1e-16_ohm_m2": 28.5, "resistivity_times_mean_free_path_along_worst_axis_1e-16_ohm_m2": 29.1}, "ground_state": {"method": "r²SCAN", "program": "dft", "energy_above_hull_meV_per_atom": 35, "magnetic_order": "none"}, "notes_on_the_results": {"notes": ["The plasma frequency is 2.38 eV in the ab plane and 2.44 along c, with a root mean square of 2.40. On their own k-mesh, these sums have 0.68 states per eV and atom at the Fermi level.", "The resistivity times λ is 28.5 × 10⁻¹⁶ Ω m² in the ab plane and 29.1 along c, with a harmonic mean of 28.7."]}, "run_times": {"this_property": ["r²SCAN single point with band energies, 11 runs (10 atoms, 196 k-points): from 22 s (bands at 56 k-points) to 2.1 min (bands at 871 k-points) on 16 vCPUs (AMD EPYC), summing to 11 min.", "BoltzTraP2, band interpolation and Boltzmann transport, 5 runs (10 atoms): from 3 s (7 bands, 125 irreducible k-points) to 52 s (7 bands, 2,613 irreducible k-points) on 4 vCPUs (AMD EPYC), summing to 71 s.", "Together these used 3.1 vCPU-hours."]}}